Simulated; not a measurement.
{"formula": "BaMo2F8", "space_group": "Immm", "property": "effective masses", "method": {"name": "r²SCAN+U without spin–orbit coupling or phonons, as the bare bands' conductivity masses, averaged over each edge's carriers at 300 K", "program": "The DFT code and BoltzTraP2 26.3.1", "known_error": "We have no test on magnets or on bands as narrow as its holes', whose masses depend strongly on the functional and the U, and whose real carriers often hop as small polarons."}, "notes": ["A carrier's mass is the harmonic mean over directions.", "The distance to the next band is the least at one k-point, among the states within 0.1 eV of the edge.", "The masses are averaged over magnetic domains.", "The moments are held in their order, which a real crystal may have lost at 300 K. Another order, even of nearly the same energy, can halve or double a heavy mass.", "Values are capped at 50 mₑ. A heavier mass is only rough, and the interpolation's noise can make it far too light.", "These masses can depend strongly on the U, and with the same U two codes differed by a quarter in one of our tests. Real carriers in such a crystal may hop as small polarons, which are left out.", "The remaining notes are on the crystal's structure and ground state.", "The gap in r²SCAN+U may be too narrow, but a U on Mo or W can also open a gap in a crystal that is really a metal.", "r²SCAN+U can choose the wrong magnetic order, or give one to a crystal that really has none."], "caution": "The crystal's structure or ground state is in some doubt; see the notes after the results.", "values": {"electron_mass_mₑ": 1.1, "electron_masses_by_direction_mₑ": {"along a": 0.42, "along c": 4.2, "along b": 20}, "electron_density_of_states_mass_mₑ": 2.6, "effective_density_of_conduction_states_at_300_K_per_cm3": 1.1e+20, "distance_to_the_next_conduction_band_of_its_spin_eV": 0.08, "hole_mass_mₑ": 40, "hole_masses_by_direction_mₑ": {"along c": 22, "along b": "over 50", "along a": "over 50"}, "hole_density_of_states_mass_mₑ": 15, "effective_density_of_valence_states_at_300_K_per_cm3": 1.5e+21, "distance_to_the_next_valence_band_of_its_spin_eV": 0.04}, "structure": {"cell": {"a": 4.125, "b": 8.226, "c": 9.511}, "sites": [["Ba", "2a", 0, 0, 0], ["Mo", "4j", 0.5, 0, 0.3227], ["F", "4g", 0, 0.3431, 0], ["F", "4i", 0, 0, 0.3099], ["F", "8l", 0, 0.3472, 0.3434]], "relaxed_in": "r²SCAN+U (U = 2.7 eV on Mo)", "starting_structure": "a calculated one from the Alexandria database"}, "ground_state": {"method": "r²SCAN+U", "program": "dft", "energy_above_hull_meV_per_atom": 43, "magnetic_order": "antiferromagnetic"}, "notes_on_the_results": {"notes": ["Holes: 22.4 mₑ along c, 65 along b and 71 along a, with a harmonic mean of 40.5. Their density-of-states mass, with all bands and valleys, is 15.0 mₑ. At the edge's own wavevector, the next band of its spin lies 0.18 eV lower. Among the states within 0.1 eV of the edge, that vertical distance falls to about 0.04 eV.", "The magnetic cell is twice as large as the crystal's primitive cell. That folds the bands, so the next band can be the same one, brought from another wavevector.", "The remaining notes are on the crystal's structure and ground state.", "The crystal's relaxation began in space group C2/m with 11 atoms in the primitive cell, and ended within 0.03 Å of the higher symmetry of space group Immm.", "A U works against bonds between atoms of Mo or W, and favours moments in their place. In this crystal, atoms of Mo or W have moments, and their polyhedra share edges or faces. Not all such neighbours really bond. But if these do, their moments, their couplings and the gap may be false, and a form with shorter bonds may be more stable."]}, "run_times": {"this_property": ["r²SCAN+U single point with band energies, 5 runs (22 atoms, 144 k-points, spin-polarised): from 44 s (bands at 99 k-points) to 66 s (bands at 320 k-points) on 16 vCPUs (AMD EPYC), summing to 4.7 min.", "BoltzTraP2, band interpolation and Boltzmann transport (22 atoms, 18 bands, 624 irreducible k-points): 12 s on 4 vCPUs (AMD EPYC).", "Together these used 75 vCPU-minutes."]}}